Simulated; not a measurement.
{"reaction": "[Li(NH2)]2 → 2 Li(NH2)", "what": "Splitting the dimer of amidolithium, in the gas", "ligands": {"NH2": "amido"}, "about": "Each species is calculated as one uncharged molecule in vacuum, in its lowest form found, whatever its form in a real solid, liquid or vapour. Molecules are chosen to fill series, and some have never been made.", "series": ["Splitting the dimer of M(NH2), in the gas", "Splitting the dimer of LiZ, in the gas"], "method": {"program": "The DFT code, in Gaussian basis sets, with all electrons and scalar relativity (X2C).", "structures": "Shapes, conformers and spins were searched with the learned potential OrbMol-v2. The lowest few of each spin were then relaxed in PBE0-D3(BJ), which also gave the harmonic vibrations. That used x2c-TZVPPall on C and H, and the energies' basis on other atoms.", "energies": "Single points on those structures, each with a search for lower electronic states, in x2c-TZVPPall (quadruple zeta from K on) with added diffuse functions, and with no counterpoise correction. Open shells are unrestricted, and so is a singlet where that lowers it. Each species has the spin that is lowest in ωB97M-V, which is the main method. ωB97M(2) is a double hybrid.", "CCSD(T)": "On restricted Hartree–Fock orbitals, in x2c-TZVPPall, plus MP2's change on going to x2c-QZVPPall with added diffuse functions. Hf to Hg instead have cc-pwCVTZ-PP and cc-pwCVQZ-PP, with core potentials. The valence is correlated, with any shells just under it, and the rest is frozen. It isn't extrapolated to a complete basis.", "thermal_terms": "An ideal gas at 1 bar, of rigid rotors with PBE0-D3(BJ)'s unscaled harmonic vibrations. The entropy of modes under about 100 cm⁻¹ is damped by Grimme's formula. Only one conformer counts, so entropies and free energies of floppy molecules are rough. All the methods share these terms, and the spin–orbit shift.", "charges_and_bond_orders": "Intrinsic charges and spin populations come from the DFT code's own form of intrinsic atomic orbitals, and bond orders are Wiberg–Mayer indices in similar orbitals.", "spin_orbit_coupling": "Only degenerate radicals' first-order lowering is counted, from their PBE0 orbitals, or for a free atom from the DFT code's built-in PBE atom."}, "check_against_measurements": "This reaction counts as unchecked, as the check had too few cases like it. On 20 measured enthalpies of splitting dimers (halides of Li, Na, K, Al, Ga, In, Sn and Fe, and Al2Me6), ωB97M-V is off by a mean of 5 kJ/mol (3.1%), and passes the marks that were set beforehand.", "check_of_the_search": "Of 139 random reactions that were searched again, with 2.5 times the effort and other random starts, 0 of 263 species and 2 of 32 saddles came out over 4 kJ/mol lower. The largest fall in a barrier was 41 kJ/mol (13%). The reaction enthalpies moved by a mean of 0.1 kJ/mol (0.04%). That leaves out 1 whose repeat hadn't ended.", "products_less_reactants": {"enthalpy_at_298_K_kJ_per_mol": {"ωB97M-V": 253.5, "PBE0-D3(BJ)": 259.1, "r²SCAN-D4": 252.1, "ωB97M(2)": 254.6, "CCSD(T)": 254.2}, "agreement": "The 5 values agree on its sign. They span 7 kJ/mol, or 3% of ωB97M-V's.", "its_parts_kJ_per_mol": {"ωB97M-V electronic energy": 261.9, "spin–orbit shift": 0.0, "PBE0-D3(BJ) zero-point energy": -13.4, "heating to 298 K": 4.9}, "PBE0-D3(BJ)_entropy_at_298_K_J_per_mol_K": 160, "ωB97M-V_Gibbs_energy_at_1_bar_kJ_per_mol": {"298 K": 206, "500 K": 174, "700 K": 143}, "D3(BJ)_dispersion's_part_of_PBE0's_value_kJ_per_mol": 5.8}, "ceilings_on_the_rate": {"method": "A rough ceiling, as no path was searched: the equilibrium constant, times the rate at which the two products would rejoin if every collision of hard spheres 5 Å across did so, and at most kT/h. A barrier to rejoining, a change of spin or the need to line up makes the real rate lower, perhaps by powers of ten. It's the forward rate alone, in the high-pressure limit, so a small molecule at a reactor's pressure can be far slower, and a surface far faster. The rates aren't checked against measurements, and an error of 10 kJ/mol changes one 8-fold at 300 °C. The methods share their entropies, whose error can be tenfold too, and isn't in the spread.", "200 °C": {"log10_of_the_rate_per_s": {"ωB97M-V": -9.9, "PBE0-D3(BJ)": -10.5, "r²SCAN-D4": -9.7, "ωB97M(2)": -10.0, "CCSD(T)": -10.0}, "spread_across_methods_in_powers_of_ten": 0.8, "in_ωB97M-V": {"set_by": "the products' parting", "ΔH_kJ_per_mol": 252, "log10_of_the_prefactor_of_exp(−ΔH/RT)_per_s": 17.9}}, "300 °C": {"log10_of_the_rate_per_s": {"ωB97M-V": -5.1, "PBE0-D3(BJ)": -5.6, "r²SCAN-D4": -5.0, "ωB97M(2)": -5.2, "CCSD(T)": -5.2}, "spread_across_methods_in_powers_of_ten": 0.6, "in_ωB97M-V": {"set_by": "the products' parting", "ΔH_kJ_per_mol": 251, "log10_of_the_prefactor_of_exp(−ΔH/RT)_per_s": 17.8}}, "400 °C": {"log10_of_the_rate_per_s": {"ωB97M-V": -1.7, "PBE0-D3(BJ)": -2.2, "r²SCAN-D4": -1.6, "ωB97M(2)": -1.8, "CCSD(T)": -1.8}, "spread_across_methods_in_powers_of_ten": 0.5, "in_ωB97M-V": {"set_by": "the products' parting", "ΔH_kJ_per_mol": 250, "log10_of_the_prefactor_of_exp(−ΔH/RT)_per_s": 17.6}}}, "species": [{"species": "[Li(NH2)]2", "name": "amidolithium dimer", "formula": "H4Li2N2", "spin": "singlet", "starts_relaxed": {"by the learned potential": 40, "by DFT, until clearly higher": 3}, "in_PBE0-D3(BJ)": {"bonds_to_the_centre": [{"ligand": "NH2", "count": 2, "binds": "bridging", "distances_Å": {"Li–N": [1.912, 1.912]}, "sum_of_those_bonds'_orders": 0.44, "ligand's_intrinsic_charge_e": -0.82}], "angles_degrees": {"N–Li–N": [107]}, "distance_between_the_centres_Å": 2.278, "bond_order_between_the_centres": 0.0, "centre's_charge_e": {"intrinsic": 0.82, "Bader": 0.89}, "dipole_moment_D": 0.0, "highest_filled_level_eV": -5.73, "orbital_gap_eV": 5.21, "zero_point_energy_kJ_per_mol": 136.8, "entropy_at_298_K_J_per_mol_K": 289, "strongest_harmonic_infrared_bands_[cm⁻¹,km/mol]": [[471, 74], [492, 199], [559, 367], [668, 236], [1563, 55]], "atoms_Å": "Li 0.000 0.000 0.000; N -0.457 -1.127 -1.476; H 0.263 -1.428 -2.125; H -1.227 -0.874 -2.087; Li -0.788 -2.135 0.114; N -0.330 -1.009 1.590; H 0.443 -1.261 2.198; H -1.048 -0.710 2.242"}}, {"species": "Li(NH2)", "name": "amidolithium", "formula": "H2LiN", "spin": "singlet", "starts_relaxed": {"by the learned potential": 16, "by DFT, until clearly higher": 3}, "in_PBE0-D3(BJ)": {"bonds_to_the_centre": [{"ligand": "NH2", "count": 1, "distances_Å": {"Li–N": 1.728}, "bond_order": 0.36, "relaxed_force_constant_N_per_m": 198, "ligand's_intrinsic_charge_e": -0.9}], "centre's_charge_e": {"intrinsic": 0.9, "Bader": 0.91}, "dipole_moment_D": 4.85, "highest_filled_level_eV": -4.71, "orbital_gap_eV": 3.76, "zero_point_energy_kJ_per_mol": 61.7, "entropy_at_298_K_J_per_mol_K": 224, "strongest_harmonic_infrared_bands_[cm⁻¹,km/mol]": [[387, 107], [400, 108], [835, 123], [1557, 29], [3533, 2]], "atoms_Å": "Li 0.000 0.000 0.000; N -0.476 0.811 -1.449; H -0.204 0.596 -2.401; H -1.090 1.611 -1.542"}}], "notes_on_the_results": {"remarks": ["The dimer is bridged by 2 NH2."]}, "run_times": ["search over shapes, conformers and spins, with the learned potential OrbMol-v2, 2 runs (4 to 8 atoms): 15 to 51 s each on 4 vCPUs (AMD EPYC).", "PBE0-D3(BJ) relaxations and vibrations, in the DFT code, 2 runs (4 to 8 atoms): 31 to 98 s each on 4 vCPUs (AMD EPYC).", "single points in four functionals, with PBE0's charges and bond orders, in the DFT code, 2 runs (4 to 8 atoms): 26 to 46 s each on 4 vCPUs (AMD EPYC).", "CCSD(T) in a triple-zeta basis, and MP2 in a quadruple-zeta one, in the DFT code (8 atoms): 16 s on 8 vCPUs (AMD EPYC).", "CCSD(T) in a triple-zeta basis, and MP2 in a quadruple-zeta one, in the DFT code (4 atoms): 6 s on 4 vCPUs (AMD EPYC)."]}